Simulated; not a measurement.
{"formula": "BaSr(SeO3)2", "space_group": "R-3", "property": "elastic stiffness", "method": {"name": "r²SCAN, from the stresses under strains of about 1% with the atoms relaxed, at 0 K", "program": "dft", "known_error": "In our tests of r²SCAN on semiconductors and insulators without moments, the bulk modulus was typically 6% from the measured one (167 crystals), and the shear modulus 4%, mostly too high (57)."}, "notes": ["The constants are the independent ones, in Voigt's notation, with x along a and y in the plane of a and b.", "The first three moduli are a polycrystal's, as Hill's means of Reuss's and Voigt's bounds, and they give the sound speeds and the Debye temperature. The hydrostatic bulk modulus is a single crystal's, in the limit of zero pressure. The minimum conductivity is Cahill's estimate of what vibrations alone would carry in the same solid fully disordered, at high temperature, and isn't the crystal's.", "An elastically stable crystal can still have unstable vibrations.", "The remaining notes are on the crystal's structure and ground state.", "The gap in r²SCAN is typically 20 to 30% too narrow, by our tests."], "structure": {"cell": {"a": 5.862, "c": 18.12}, "sites": [["Ba", "3a", 0, 0, 0], ["Sr", "3b", 0, 0, 0.5], ["Se", "6c", 0, 0, 0.2084], ["O", "18f", 0.034, 0.2795, 0.2475]], "relaxed_in": "r²SCAN", "starting_structure": "a calculated one from the Alexandria database"}, "values": {"bulk_modulus_GPa": 48.9, "shear_modulus_GPa": 19.2, "young_modulus_GPa": 51.0, "poisson_ratio": 0.33, "elastically_stable": true, "elastic_constants_GPa": {"C11": 97.8, "C12": 46.3, "C13": 39.8, "C33": 43.6, "C44": 21.2, "C14": 4.7, "C15": -3.5}, "density_g_per_cm3": 4.42, "hydrostatic_bulk_modulus_GPa": 43.2, "bulk_modulus_bounds_GPa": [43.2, 54.6], "shear_modulus_bounds_GPa": [17.3, 21.2], "universal_anisotropy_index": 1.4, "bulk_over_shear_modulus": 2.54, "young_moduli_along_x_y_z_GPa": [57.6, 57.6, 21.6], "linear_compressibilities_along_x_y_z_per_TPa": [1.22, 1.22, 20.7], "longitudinal_sound_speed_km_per_s": 4.1, "transverse_sound_speed_km_per_s": 2.08, "mean_sound_speed_km_per_s": 2.34, "debye_temperature_K": 266, "minimum_lattice_thermal_conductivity_W_per_m_K": 0.67}, "ground_state": {"method": "r²SCAN", "program": "dft", "energy_above_hull_meV_per_atom": 95, "magnetic_order": "none"}, "run_times": {"this_property": ["r²SCAN relaxation in a fixed cell for the elastic constants, 4 runs (10 atoms, 100 k-points, 5 steps): 12 to 14 s each on 16 vCPUs (AMD EPYC), summing to 52 s.", "r²SCAN relaxation in a fixed cell for the elastic constants (10 atoms, 100 k-points, 1 step): 11 s on 4 vCPUs (AMD EPYC).", "Together these used 15 vCPU-minutes."]}}